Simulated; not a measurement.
{"formula": "Fe2Rh4Ir3", "space_group": "C2/m", "property": "magnetic moments under pressure", "method": {"name": "r²SCAN, from cells of slightly less and more volume with the shape and atoms relaxed, at 0 K", "program": "dft", "known_error": "In our tests of r²SCAN on three strongly magnetic metals, the net moment's fall with pressure was within 12% of the measured one in two of them, but three times too small in YFe₂, and in 29 crystals whose d ln m/d ln V was 1 or more, another meta-GGA found no magnetic order in half, and typically differed by a factor of two in the rest."}, "notes": ["The values leave out spin–orbit coupling.", "The remaining notes are on the crystal's structure and ground state.", "r²SCAN puts the magnetic metals Cr, Fe and Co too low in energy beside many of their compounds, so one that has been made can seem unstable, most of all where that element is among its competing phases.", "r²SCAN can give a metal moments that are too large, or that the real one lacks, and can choose the wrong order."], "values": {"log_moment_slope_with_log_volume": 0.71, "hydrostatic_bulk_modulus_GPa": 276}, "structure": {"cell": {"a": 8.477, "b": 3.794, "c": 8.031, "beta": 108.55}, "sites": [["Fe", "4i", 0.3346, 0, 0.7785], ["Rh", "4i", 0.0003, 0, 0.6708], ["Rh", "4i", 0.333, 0, 0.1108], ["Ir", "2a", 0, 0, 0], ["Ir", "4i", 0.3345, 0, 0.4481]], "relaxed_in": "r²SCAN", "starting_structure": "a calculated one from the Alexandria database"}, "ground_state": {"method": "r²SCAN", "program": "dft", "energy_above_hull_meV_per_atom": 20, "magnetic_order": "antiferromagnetic"}, "notes_on_the_results": {"notes": ["With 2% less and more volume (steps of 0.02 in ln V), and the shape and atoms relaxed, in the same magnetic order, the pressure changes by +5.78 and −5.24 GPa, which is a bulk modulus of 276 GPa. Each 1% of volume changes a by 0.32%, b by 0.33% and c by 0.34%, and the angles too.", "The integral of the spin density's size, which is 0.88 μB per atom, changes by −1.45% when squeezed and by +1.38% when stretched, so d ln m/d ln V is 0.71."]}, "run_times": {"this_property": ["r²SCAN relaxation in a fixed cell, 7 runs (9 atoms, 735 k-points, spin-polarised): from 38 s (3 steps) to 2.2 min (4 steps) on 16 vCPUs, summing to 11 min."]}}